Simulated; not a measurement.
{"formula": "Lu3Ni8Al", "space_group": "P6_3/mmc", "property": "orbital make-up of the electronic states", "method": {"name": "r²SCAN, with Löwdin's projections of the states", "program": "our DFT code", "known_error": "In our tests on 61 crystals, our DFT code and VASP agreed within 0.05 eV on a centre and 1 point on a share nine times in ten, but another choice of orbitals often changes a share by 10 to 60% of itself, and typically moves a centre by 0.1 eV, or by 0.3 for an early metal's d and 0.7 for a metal's p."}, "notes": ["Our DFT code projects the states on free atoms' orbitals, made orthogonal by Löwdin's method, and our own script averages over energy, so counts and shares are approximate.", "A shell's centre is the mean energy of the middle 80% of its filled states, over all its element's atoms, and its marks are the means around their 10% and 90% points. Its count includes its share of the bonds, so a formally empty shell has one too.", "Energies are from the Fermi level, and states are counted down to −12 eV, or −17 for Lu 5d and Al 3p. A shell may have gaps between its marks, so its centre is a mean and needn't be a level. Weight in a distant band can pull a mark far out, and the centre too.", "Densities of states are of both spins, and are converged to about 5%, except beside narrow peaks and in dips. Those at the Fermi level are averaged over about 0.1 eV, so beside a steep edge they take in its tail.", "The rest of the states lies in shells that aren't named, such as most elements' outer s, or in no orbital, as between the atoms. Most metals' empty p shells aren't projected on, so their neighbours' counts and shares take in part of that weight.", "The d shell of Lu is wide enough to take in part of the neighbours' states, so its weight in the filled states and at the Fermi level can be too high.", "r²SCAN puts Lu's filled 4f levels too high, so their centre is too shallow.", "These states are calculated without spin–orbit coupling, which would split Lu 4f."], "caution": "The crystal's structure or ground state is in some doubt; see the notes after the results.", "values": {"filled_shells": {"Lu 5d": {"electrons_per_atom": 2.4, "centre_eV": -2.69, "lower_mark_eV": -5.2, "upper_mark_eV": -0.6}, "Lu 4f": {"electrons_per_atom": 14.0, "centre_eV": -4.53, "lower_mark_eV": -4.8, "upper_mark_eV": -4.4}, "Ni 3d": {"electrons_per_atom": 8.8, "centre_eV": -1.92, "lower_mark_eV": -3.4, "upper_mark_eV": -0.6}, "Al 3p": {"electrons_per_atom": 2.5, "centre_eV": -3.64, "lower_mark_eV": -6.0, "upper_mark_eV": -0.9}}, "states_at_the_fermi_level_per_eV_per_atom": 0.72, "mean_states_per_eV_per_atom_in_ranges_from_the_fermi_level": {"−1.5 to 0 eV": 1.64, "−0.3 to 0 eV": 1.01, "0 to 0.3 eV": 0.48, "0 to 1.5 eV": 0.54}, "shares_at_the_fermi_level_percent": {"Ni 3d": 64, "Lu 5d": 16, "Al 3p": 5, "the rest": 16}, "states_at_the_fermi_level_per_eV_per_atom_of_its_element": {"Lu 5d": 0.45, "Lu 4f": 0.004, "Ni 3d": 0.69, "Al 3p": 0.43}}, "structure": {"cell": {"a": 4.952, "c": 15.711}, "sites": [["Lu", "2c", "1/3", "2/3", 0.25], ["Lu", "4f", "1/3", "2/3", 0.0413], ["Ni", "2a", 0, 0, 0], ["Ni", "2b", 0, 0, 0.25], ["Ni", "12k", 0.1656, 0.3312, 0.6258], ["Al", "2d", "1/3", "2/3", 0.75]], "relaxed_in": "r²SCAN", "starting_structure": "a calculated one from the Materials Project"}, "ground_state": {"method": "r²SCAN", "program": "our DFT code", "energy_above_hull_meV_per_atom": 13, "magnetic_order": "none"}, "notes_on_the_results": {"notes": ["Within 1.5 eV of the Fermi level the density of states, per eV and atom and averaged over about 0.1 eV, is highest (2.49) at −0.95 eV. Within 1.5 eV of the Fermi level it is lowest (0.41) at +0.30 eV.", "The remaining notes are on the crystal's structure and ground state.", "Learned potentials relaxed some other structures of this formula and put them higher, and DFT didn't calculate them, so one may still be lower."]}, "run_times": {"this_property": ["Our DFT code, r²SCAN single point with density of states (24 atoms, 192 k-points, 1,125-point k-mesh for the density of states): 60 s on 16 vCPUs (AMD EPYC)."]}}